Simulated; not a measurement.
{"formula": "B4C", "space_group": "Cm", "property": "sound speeds, the Debye temperature, and rough estimates of the thermal conductivity", "method": {"name": "Christoffel's equation for sound, starting from the crystal as relaxed in PBE+D3", "program": "dft", "run_in": "PBE+D3", "by_quantity": ["Debye temperature, longitudinal speed of sound, transverse speed of sound: PBE+D3, from the elastic constants"], "in_general": "The elastic constants, from strained cells in the ground state's own method, give the speeds and the Debye temperature. Cahill's model gives the conductivity of a glass, and Slack's formula a rough one for the crystal, with no scattering calculated and the anharmonicity guessed from Poisson's ratio. In our test on 51 measured crystals, with r²SCAN's elastic constants, Slack's was typically off by a factor of 2.6, either way. The ground state's own program gives the stresses. Our own scripts fit the elastic constants to them, and apply the published formulas.", "caveats": ["Real boron carbide has mostly B₁₁C icosahedra and C–B–C chains, and is rhombohedral because the C takes different places in different icosahedra. In this ordered monoclinic model it always takes the same."]}, "structure": {"cell": {"a": 8.72, "b": 5.572, "c": 5.022, "beta": 118.74}, "sites": [["B", "2a", 0, 0, 0], ["B", "2a", 0.1848, 0, 0.657], ["B", "2a", 0.3828, 0, 0.6309], ["B", "2a", 0.6935, 0, 0.8074], ["B", "4b", 0.0245, 0.1625, 0.3244], ["B", "4b", 0.1324, 0.2568, 0.1182], ["B", "4b", 0.2505, 0.2544, 0.5139], ["B", "4b", 0.3564, 0.161, 0.3033], ["C", "2a", 0.1966, 0, 0.9941], ["C", "2a", 0.5717, 0, 0.9232], ["C", "2a", 0.8184, 0, 0.7002]], "relaxed_in": "PBE+D3", "starting_structure": "a calculated one from the Materials Project"}, "values": {"longitudinal_sound_speed_of_a_polycrystal_in_km/s": 14.11, "shear_sound_speed_of_a_polycrystal_in_km/s": 8.86, "Debye_mean_of_the_sound_speeds_in_km/s": 9.71, "highest_sound_speed_in_any_direction_in_km/s": 15.08, "lowest_sound_speed_in_any_direction_in_km/s": 7.79, "acoustic_impedance_of_a_polycrystal_in_MRayl": 36.3, "Debye_temperature_from_the_elastic_constants_in_K": 1502, "least_lattice_thermal_conductivity_at_300_K_by_Cahill's_model_in_W/(m_K)": 1.87, "lattice_thermal_conductivity_at_300_K_by_Slack's_formula_in_W/(m_K)": 92.3}, "notes_on_the_results": {"notes": ["Sound, from the elastic constants by the DFT code's PBE+D3: in a polycrystal 14.11 km/s lengthwise and 8.86 in shear, from a bulk modulus of 243 GPa, a shear modulus of 202 GPa and a density of 2.57 g/cm³. Its acoustic impedance is 36.3 MRayl.", "The three waves' speeds in km/s are 14.06, 8.62 and 8.58 along a; 14.64, 9.54 and 7.87 along b; 13.92, 9.74 and 8.12 along c. Over all directions they range from 7.79 to 15.08.", "Debye temperature: 1502 K, from a mean speed of 9.71 km/s, which is over the single crystal's directions and weights the slowest waves most.", "Cahill's model gives 1.87 W/(m K) at 300 K for the conductivity that its lattice would have as a glass, which is roughly the least that it could have.", "Slack's formula gives 92 W/(m K) at 300 K, for 15 atoms in the primitive cell and a Grüneisen parameter of 1.19, which is only guessed from Poisson's ratio, 0.17. No scattering of phonons was calculated."]}, "run_times": {"this_calculation": ["PBE+D3 relaxation in a fixed cell for the elastic constants, 9 runs (15 atoms, 180 k-points): from 4 s (2 steps) to 43 s (5 steps) on 16 vCPUs (Intel Xeon), summing to 3.2 min."]}}